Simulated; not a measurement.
{"material": "amorphous Al₅₁Si₄₉ oxynitride with 43% N", "nominal_atomic_percent": {"Al": 20.93, "N": 25.35, "O": 33.6, "Si": 20.11}, "how_its_cells_were_made": "The learned potential PET-MAD-S 1.6 cooled 6 melts of about 100 atoms (starting temperature 3900 to 4300 K) at 86 to 95 K/ps, with its pressure corrected to DFT's, to 45% of their starting temperature, and then to 300 K in a few ps. VASP, in r²SCAN+rVV10 without spin, then relaxed each glass's atoms and volume at 0 K. Springs kept the hot anions from pairing. So fast a quench leaves more disorder than a real glass has, and the composition may really crystallise or unmix.", "cell": "Number 3 of 6. One cell's values scatter about the glass's.", "atoms_in_the_cell": {"Al": 21, "N": 27, "O": 33, "Si": 21}, "structure": {"method": "A learned potential's quench, last relaxed in r²SCAN+rVV10 by our DFT code.", "cubic_cell_side_angstrom": 10.543, "positions_angstrom": {"Al": [[9.85, 1.8, 8.34], [10.11, 5.5, 1.76], [7.4, 5.7, 6.5], [5.47, 10.1, 9.14], [1.36, 10.24, 6.2], [3.8, 3.29, 0.65], [1.68, 4.83, 0.17], [4.48, 10.43, 6.53], [2.01, 5.88, 7.32], [0.76, 10.54, 1.27], [5.65, 9.54, 3.36], [8.48, 0.06, 10.3], [5.97, 4.48, 9.19], [9.5, 8.6, 1.98], [3.3, 6.06, 4.74], [7.62, 2.03, 2.97], [8.93, 6.01, 3.9], [8.56, 4.55, 9.2], [3.14, 8.77, 4.08], [2.37, 0.6, 9.06], [2.07, 2.4, 2.65]], "N": [[0.83, 8.75, 1.6], [0.21, 0.87, 5.46], [4.88, 6.04, 9.04], [8.0, 2.84, 1.4], [0.68, 7.13, 7.21], [5.23, 8.75, 7.71], [7.5, 5.27, 4.79], [6.49, 5.42, 2.24], [8.55, 1.93, 7.02], [8.75, 6.83, 2.08], [1.54, 5.63, 5.34], [3.19, 2.94, 7.01], [9.0, 1.84, 4.04], [4.82, 9.15, 5.03], [9.78, 7.4, 4.82], [3.87, 1.8, 2.03], [4.09, 0.53, 8.24], [7.08, 0.44, 9.08], [2.8, 7.21, 3.24], [10.26, 4.84, 3.41], [1.77, 4.83, 8.82], [1.98, 3.1, 4.34], [3.49, 6.64, 6.59], [6.17, 3.2, 3.14], [1.49, 9.93, 8.01], [3.34, 2.63, 9.52], [9.94, 1.09, 0.68]], "O": [[9.68, 0.16, 8.92], [6.55, 8.18, 2.9], [4.71, 5.11, 4.41], [9.74, 9.34, 6.77], [2.89, 0.55, 5.74], [9.89, 8.24, 9.16], [5.52, 3.52, 0.28], [6.01, 6.8, 6.5], [3.2, 7.62, 0.47], [6.07, 0.73, 6.51], [7.43, 8.82, 5.6], [1.03, 0.93, 2.82], [3.88, 9.8, 2.67], [9.55, 9.82, 3.3], [10.3, 3.57, 5.85], [4.42, 2.07, 4.73], [3.59, 5.15, 0.61], [8.36, 9.28, 0.82], [9.77, 5.68, 9.1], [2.05, 3.4, 1.22], [1.67, 8.72, 5.21], [1.05, 2.06, 8.49], [1.12, 6.18, 1.16], [8.55, 7.04, 7.14], [6.19, 0.7, 3.13], [5.85, 2.78, 8.18], [7.35, 4.86, 10.4], [5.82, 7.22, 0.62], [2.37, 0.27, 0.38], [9.08, 2.9, 9.46], [10.28, 4.13, 0.64], [4.93, 10.23, 0.29], [7.33, 4.76, 7.94]], "Si": [[0.79, 7.22, 5.51], [8.89, 8.25, 5.95], [10.2, 0.63, 3.85], [10.47, 9.46, 8.27], [7.06, 1.35, 7.64], [9.92, 6.95, 8.2], [9.53, 2.11, 5.63], [4.4, 6.54, 0.11], [4.71, 7.0, 7.65], [6.78, 4.04, 1.27], [6.17, 4.82, 3.81], [2.97, 2.27, 5.45], [5.07, 1.96, 3.28], [9.45, 2.68, 0.59], [6.95, 7.01, 1.83], [5.95, 8.44, 6.14], [0.7, 4.27, 4.65], [2.18, 3.29, 8.41], [3.8, 0.2, 1.27], [4.31, 2.21, 8.19], [2.02, 7.52, 1.71]]}}, "density": {"method": "The volume that VASP's r²SCAN+rVV10 gave after the learned potential's quench.", "known_error": "It was 4% from the measured density (root mean square) in 45 oxide glasses and dense films.", "g_per_cm3": 2.92}, "thermal_conductivity": {"method": "Calculated by the harmonic theory of Allen and Feldman, in r²SCAN+rVV10 without spin, by our plane-wave PAW DFT code. That relaxed the cell's atoms again at its volume, to 0.003 eV/Å, and found its force constants by perturbation theory, at 500 eV and Γ. They were interpolated to 4×4×4 wavevectors, with the long-ranged forces of the Born charges. A mode's diffusivity sums its couplings to the others by the heat flux, and we gave that sum's delta function a Gaussian's standard deviation of 1.6 meV, which is four spacings of the lower half of the modes. The modes have Bose–Einstein statistics, and the structure is frozen at every temperature. Anharmonicity, the long free paths of sound waves, any electrons' heat and a film's interfaces are left out.", "known_error": "It usually reads low, and it failed its check on films. For about 55 bulk oxide glasses at room temperature, it gave a median 0.8 of the measured value, and 0.65 to 1.1 for eight in ten. About a quarter of those were measured as diffusivities, which we multiplied by our own heat capacities. For 19 oxide and nitride films the median was 0.8 too, but that range was 0.5 to 1.6, and it predicted the changes between one laboratory's films no better than assuming none. In–Zn and In–Ga–Zn oxides read 0.45 to 0.75, and no oxide of Hf or Zr could be checked. Other temperatures are nearly unchecked, and the cold values can be much lower still, as Si₃N₄'s was at 100 K.", "cautions": ["Some of these results are doubtful; see the notes after them."], "at_300_k_w_per_m_k": 1.3, "along_x_y_and_z_at_300_k_w_per_m_k": [1.41, 1.25, 1.24], "by_temperature_w_per_m_k": {"100 K": 0.505, "150 K": 0.795, "200 K": 1.02, "250 K": 1.18, "300 K": 1.3, "400 K": 1.46, "500 K": 1.56, "600 K": 1.62}, "notes_on_the_results": {"cautions": ["In this cell, halving or doubling the Gaussian changes the value at 100 K by 12%."]}}, "dielectric_response": {"method": "Perturbation theory in r²SCAN+rVV10 by our DFT code, on a shifted 2×2×2 mesh, with the ions' part from the harmonic modes at Γ. One soft mode can dominate that part in a cell.", "known_error": "These weren't themselves checked against measurements. In 356 oxide cells both constants were a median 2% above those of a method in VASP, whose static constant erred by about 25% against measured oxides. That one was 1.6 to 1.8 times too high for five of nine films with much La or Zr, and only 0.4 to 0.6 of the four highest measured constants, those of Nb₂O₅, SrTa₂O₆, LaLuO₃ and a bismuth borate.", "electronic_dielectric_constant": 3.28, "static_dielectric_constant": 7.73, "mean_born_charges_e": {"Al": 2.77, "N": -2.23, "O": -1.95, "Si": 3.17}}, "run_times": ["r²SCAN+rVV10 relaxation, perturbation theory with a field and Allen–Feldman sums in our DFT code (102 atoms): 349 s on 16 vCPUs (AMD EPYC)."]}